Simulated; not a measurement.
{"formula": "La2ReO5", "space_group": "I4/m", "property": "elastic stiffness", "method": {"name": "r²SCAN, from the stresses under strains of about 1% with the atoms relaxed, at 0 K", "program": "dft", "known_error": "In our tests of r²SCAN on semiconductors and insulators without moments, the bulk modulus was typically 6% from the measured one (167 crystals), and the shear modulus 4%, mostly too high (57)."}, "notes": ["The constants are the independent ones, in Voigt's notation, with x along a and y in the plane of a and b.", "The first three moduli are a polycrystal's, as Hill's means of Reuss's and Voigt's bounds, and they give the sound speeds and the Debye temperature. The hydrostatic bulk modulus is a single crystal's, in the limit of zero pressure. The minimum conductivity is Cahill's estimate of what vibrations alone would carry in the same solid fully disordered, at high temperature, and isn't the crystal's.", "An elastically stable crystal can still have unstable vibrations.", "The values leave out spin–orbit coupling.", "The remaining notes are on the crystal's structure and ground state.", "The gap in r²SCAN is typically 20 to 30% too narrow, by our tests.", "With spin–orbit coupling a gap in r²SCAN is usually too narrow, so it needn't be nearer the real one than the gap without."], "structure": {"cell": {"a": 8.943, "c": 6.032}, "sites": [["La", "8h", 0.106, 0.3181, 0], ["Re", "4e", 0, 0, 0.314], ["O", "4d", 0, 0.5, 0.25], ["O", "16i", 0.0947, 0.8134, 0.242]], "relaxed_in": "r²SCAN", "starting_structure": "a calculated one from the Materials Project"}, "values": {"bulk_modulus_GPa": 145, "shear_modulus_GPa": 60.9, "young_modulus_GPa": 160, "poisson_ratio": 0.32, "elastically_stable": true, "elastic_constants_GPa": {"C11": 245, "C12": 89.1, "C13": 101, "C33": 228, "C44": 55.1, "C66": 60.4, "C16": -21.2}, "density_g_per_cm3": 7.49, "hydrostatic_bulk_modulus_GPa": 145, "bulk_modulus_bounds_GPa": [145, 145], "shear_modulus_bounds_GPa": [59.2, 62.5], "universal_anisotropy_index": 0.28, "bulk_over_shear_modulus": 2.37, "young_moduli_along_x_y_z_GPa": [179, 179, 166], "linear_compressibilities_along_x_y_z_per_TPa": [2.28, 2.28, 2.37], "longitudinal_sound_speed_km_per_s": 5.49, "transverse_sound_speed_km_per_s": 2.85, "mean_sound_speed_km_per_s": 3.19, "debye_temperature_K": 384, "minimum_lattice_thermal_conductivity_W_per_m_K": 1.0}, "ground_state": {"method": "r²SCAN", "program": "dft", "energy_above_hull_meV_per_atom": 0, "magnetic_order": "none"}, "run_times": {"this_property": ["r²SCAN relaxation in a fixed cell for the elastic constants, 5 runs (16 atoms, 96 k-points): from 9 s (1 step) to 40 s (7 steps) on 16 vCPUs, summing to 1.9 min."]}}